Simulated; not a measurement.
{"property": "binding of a point defect to a dislocation", "host": "ZnS", "host_structure": "zinc-blende", "dislocation": "30° Shockley partial", "burgers_vector": "1/6⟨112⟩, 2.20 Å long", "line": "⟨110⟩", "glide_plane": "{111}", "core": "Zn core", "form": "glide set, unreconstructed", "defect": "interstitial Na", "series": ["Interstitials at the 30° Shockley partial (Zn core) in ZnS, by defect", "Interstitial Na at the dislocations of ZnS, by dislocation"], "definition": "The defect's energy in the perfect crystal less that at its best place found at the core, each over the same cell without it, so that a positive value means attraction. The defect is defined by the atoms added and removed, and may take any shape. The main value has the Fermi level at the middle of each method's own gap, and on each side the charge that HSE06 makes stable there, among those found. The cores' own bands keep their filling.", "cell": "A periodic cell of 576 atoms, 15.2 Å long along the line, has two straight dislocations of opposite sign, joined by a ribbon of intrinsic stacking fault. Each lies 18 Å from the nearest other, and the cell was strained to cancel its mean stress, except along the line. The two cores are chemically unlike, and can carry opposite charges, which shifts each one's electrostatic potential. One dislocation takes the defect.", "method": "Plane-wave PAW DFT in our DFT code, at 0 K, with no vibrations or spin–orbit coupling. Every run has a cutoff of 330 eV (the middle of its fade, and below the program's default for many elements) and Gaussian smearing of 0.01 eV. r²SCAN relaxed the structures, at its own lattice. The values in HSE06 and a dielectric-dependent r²SCAN hybrid (18.4% exact exchange, which is 1/ε∞ in r²SCAN) are single points on those. Each supercell's energy follows our DFT code's search for lower electronic states, magnetic ones included. The reference is a perfect supercell of 576 atoms with the same length along the line. Forces are under 0.02 eV/Å, at the k-point (¼, ¼, ¼). Charged cells have Kumagai and Oba's correction, with r²SCAN's static permittivity (a mean of 8.5), and the two cells are aligned by the potential at the atoms farthest from the cores. A charge counts only where our own test finds its carriers bound to the defect, and not spread through the cell or along a core. A carrier that only a hybrid's own relaxation would trap is missed.", "search": "At the core the learned potential PET-MAD made 96 relaxations, from unlike hollows and other places and from random leaps. At each charge of the main search another learned potential relaxed 76 starts. In 312 more in all, the interstitial had changed places with a near atom. DFT relaxed 30 structures: the lowest of those, and at other charges its own lowest and some with a bond opened, and some for their likeness to the crystal's best. The perfect crystal was searched likewise, with 12 in DFT.", "known_errors": "This kind of calculation missed its small check against measurements. In Si, r²SCAN binds neutral O 44% and neutral B 90% more strongly than measured, and neutral Au 53% more weakly, though measurements average over sites. A weaker check of sites, mostly against images of nitride alloys, passed with 9 of 10: in eight cases in GaN, AlN and diamond (four from one experiment) r²SCAN puts the solute on the observed side of the core, as its size alone would, and in GaN it picks the dislocation that gathers more Al, but not the one that gathers more Mg. Binding energies in other hosts, and the charge levels, are unchecked. In 15 repeats, a cell with 1.8 times the atoms changed r²SCAN's binding by 0.025 eV (3%) on average, and by up to 0.08 eV (20%) for a charged dopant in GaAs. In 5, a longer line changed it by 0.016 eV (1%) on average. In 29 random cases, two searches from different seeds, one twice as wide and neither with exchanges of atoms, gave main values within 0.05 eV in 25. For a vacancy and an interstitial in SiC they differed by 0.6 and 0.7 eV (19 and 66%). In 6 cases the energy at some charge differed by over 0.1 eV, so the other charges and the levels are less sure. On 67 bindings in 14 semiconductors, r²SCAN in VASP differed by 0.024 eV (2%) on average, and at most by 0.18 eV (43%), for Cu in InP. That leaves out five in which VASP ended in another spin state, and those in which it gave no value. In 58 tests of r²SCAN, PBEsol and RPBE on small cells, these settings gave forces within 0.5% of those at 600 eV with the default cores.", "doubts": ["A charged defect's binding here includes the electrostatic potential of a charged line, which depends on the distance to the other core, and in a real crystal on its screening."], "charge": {"at_the_core": 1, "in_the_perfect_crystal": 1}, "binding_energy_eV": {"r²SCAN": 0.09, "HSE06": 0.07, "dielectric-dependent r²SCAN hybrid": 0.08}, "agreement": "All find attraction. They span 0.02 eV, or 25% of their mean size.", "by_charge": {"+3": {"r²SCAN at the core": "changes the other dislocation's bonds, probably by passing carriers to it", "r²SCAN in the perfect crystal": "leaves holes in a band"}, "+1": {"r²SCAN at the core": "6 S + 6 Zn at 2.59–3.19 Å, 0.0 μB", "r²SCAN in the perfect crystal": "4 Zn + 6 S at 2.59–2.70 Å, 0.0 μB", "binding_eV": {"r²SCAN": 0.09, "HSE06": 0.07}}, "0": {"r²SCAN at the core": "4 S + 6 Zn at 2.65–3.26 Å, 1.0 μB", "r²SCAN in the perfect crystal": "6 S + 4 Zn at 2.56–2.96 Å, 1.0 μB, and metastable, as freeing carriers to a band gains 0.33 eV"}, "−1": {"r²SCAN at the core": "6 S + 5 Zn at 2.67–3.23 Å, 0.0 μB", "r²SCAN in the perfect crystal": "6 S + 4 Zn at 2.55–3.03 Å, 0.0 μB, and metastable, as freeing carriers to a band gains 0.42 eV"}, "−2": {"r²SCAN at the core": "6 S + 5 Zn at 2.71–3.30 Å, 1.0 μB, but not stable while the clean core is neutral, so the core itself may hold these carriers", "r²SCAN in the perfect crystal": "not calculated"}, "−3": {"r²SCAN at the core": "6 S + 5 Zn at 2.71–3.26 Å, 0.0 μB, but not stable while the clean core is neutral, so the core itself may hold these carriers", "r²SCAN in the perfect crystal": "leaves electrons in a band"}}, "charge_levels": {"about": "Transitions between the charges that count, in eV above the perfect crystal's valence edge, so with no shallow, hydrogen-like ones. HSE06 has only the charges that r²SCAN makes stable, or nearly so, in or near its gap, at the core or in the crystal. The core's are given only within the window in which the clean core stays neutral, as judged by the clean array's bands and by opening or forming a bond to trap two carriers, with like trials of one.", "r²SCAN": {"crystal's_gap": 2.71, "in_the_perfect_crystal": "none found", "window": [0.99, 1.88], "at_the_core": {"+1/0": 1.31, "0/−1": 1.41}, "binding_eV_with_the_Fermi_level_at_the_window's_ends": [0.09, 1.14]}, "HSE06": {"crystal's_gap": 3.38, "in_the_perfect_crystal": "none found", "window": [1.05, 2.42], "at_the_core": {"+1/−1": 1.86}, "binding_eV_with_the_Fermi_level_at_the_window's_ends": [0.07, 1.19]}}, "by_place": {"about": "r²SCAN's binding at each unlike place that it relaxed, with the charge +1 there and in the perfect crystal.", "columns": ["x from the core's middle (Å)", "y", "the clean site's volume (% over the crystal's)", "nearest atoms", "binding (eV)"], "rows": [[4.1, -2.2, 2.2, "6 S + 6 Zn at 2.59–3.19 Å", 0.09], [0.5, -2.0, 5.4, "6 S + 5 Zn at 2.64–3.30 Å", 0.06], [1.8, -5.6, 1.7, "4 Zn + 6 S at 2.59–2.76 Å", -0.22], [-2.7, -2.0, 1.6, "6 S + 4 Zn at 2.66–3.21 Å", -0.25], [-2.8, -2.4, 1.8, "6 S + 4 Zn at 2.59–2.79 Å", -0.32], [3.7, 0.4, 0.5, "5 S + 4 Zn at 2.65–3.10 Å", -0.41], [-2.2, 3.9, -1.4, "4 Zn + 6 S at 2.56–2.79 Å", -0.45]]}, "structures_in_r²SCAN": {"about": "Of the main states. Atoms are given in Å from the guest, with z along the line, and at the core y normal to {111}. The crystal's nearest neighbours are 2.33 Å apart. An interstitial's clean site is the six nearest atoms of the clean cell. A Löwdin charge depends on its basis, and suits only a comparison of the two places.", "clean_core": {"period_ang": 3.81, "in_7.62_ang_of_line": {"rings_of_3_4_5_or_7_atoms": {}, "atoms_without_their_four_usual_neighbours": {"Zn bonded to 3 S": 2}}, "shortest_and_longest_bonds_ang": {"Zn–S": [2.24, 2.41]}, "least_and_greatest_bond_angle_deg": [95, 126]}, "at_the_core": {"ang_from_the_core's_middle": 4.7, "side": "away from the extra half-plane (stretched)", "clean_site's_Voronoi_volume_percent_over_the_crystal's": 2.2, "electron's_potential_energy_at_the_clean_site_over_the_far_atoms'_eV": -0.4, "nearest_atoms": "6 S + 6 Zn at 2.59–3.19 Å", "host_atoms_that_moved_over_0.3_bonds": 0, "Lowdin_charge_e": 0.61, "moment_added_to_the_cell_muB": 0.0, "charge_correction_eV": 0.09, "atoms": ["Na 0.00 0.00 0.00", "S -2.20 1.36 0.07", "S 1.20 1.33 -1.88", "Zn 1.19 -1.17 2.03", "S 1.19 1.28 2.01", "Zn 1.18 -1.11 -2.14", "Zn -2.49 -1.12 -0.16", "S -1.18 -1.78 1.75", "S 2.14 -1.80 -0.07", "S -1.16 -1.76 -2.03", "Zn -0.97 2.22 -1.86", "Zn -0.96 2.19 2.08", "Zn 2.35 2.15 0.10"]}, "in_the_perfect_crystal": {"nearest_atoms": "4 Zn + 6 S at 2.59–2.70 Å", "host_atoms_that_moved_over_0.3_bonds": 0, "Lowdin_charge_e": 0.61, "moment_added_to_the_cell_muB": 0.0, "charge_correction_eV": 0.09, "atoms": ["Na 0.00 0.00 0.00", "Zn 1.22 -0.87 -2.11", "Zn 1.22 -0.86 2.11", "Zn -2.44 -0.86 0.00", "Zn 0.00 2.59 0.00", "S -2.20 1.56 0.00", "S -1.10 -1.56 1.91", "S 1.10 1.56 1.91", "S 1.10 1.55 -1.91", "S -1.10 -1.56 -1.91", "S 2.20 -1.56 0.00"]}}, "run_times": ["r²SCAN relaxation of the host alone in the dipole's cell, with a search for lower electronic states, in our DFT code (576 atoms): 43 s on one H100.", "a search of a defect's sites and shapes, with the learned potential PET-MAD, 2 runs (576 atoms): 319 to 517 s each on 16 vCPUs (AMD EPYC 9755).", "r²SCAN relaxation of the defect in the dipole's cell, with a search for lower electronic states, in our DFT code, 30 runs (577 atoms): 40 to 356 s each on one H100.", "relaxations with a learned potential, and not DFT, 18 runs (577 atoms): 4 to 24 s each on one shared H100.", "r²SCAN relaxation of the host after the guest has left, in the dipole's cell, with a search for lower electronic states, in our DFT code, 7 runs (576 atoms): 47 to 63 s each on one H100.", "HSE06 single point of the defect in the dipole's cell, with a search for lower electronic states, in our DFT code, 5 runs (577 atoms): 89 to 91 s each on one H100.", "HSE06 single point of the host alone in the dipole's cell, with a search for lower electronic states, in our DFT code (576 atoms): 93 s on one H100.", "r²SCAN relaxation of carriers that the clean core traps, in the dipole's cell, with a search for lower electronic states, in our DFT code, 6 runs (576 atoms): 62 to 359 s each on one H100.", "HSE06 single point of carriers that the clean core traps, in the dipole's cell, with a search for lower electronic states, in our DFT code, 3 runs (576 atoms): 88 to 90 s each on one H100.", "dielectric-dependent r²SCAN hybrid single point of the defect in the dipole's cell, with a search for lower electronic states, in our DFT code (577 atoms): 124 s on one H100.", "dielectric-dependent r²SCAN hybrid single point of the host alone in the dipole's cell, with a search for lower electronic states, in our DFT code (576 atoms): 127 s on one H100.", "r²SCAN relaxation of the host alone in the perfect supercell, with a search for lower electronic states, in our DFT code (576 atoms): 36 s on one H100.", "r²SCAN relaxation of the defect in the perfect supercell, with a search for lower electronic states, in our DFT code, 12 runs (577 atoms): 40 to 69 s each on one H100.", "HSE06 single point of the defect in the perfect supercell, with a search for lower electronic states, in our DFT code, 2 runs (577 atoms): 89 to 91 s each on one H100.", "HSE06 single point of the host alone in the perfect supercell, with a search for lower electronic states, in our DFT code (576 atoms): 92 s on one H100.", "dielectric-dependent r²SCAN hybrid single point of the defect in the perfect supercell, with a search for lower electronic states, in our DFT code (577 atoms): 126 s on one H100.", "dielectric-dependent r²SCAN hybrid single point of the host alone in the perfect supercell, with a search for lower electronic states, in our DFT code (576 atoms): 130 s on one H100."]}